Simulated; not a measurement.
{"formula": "Ta4InSiC2", "space_group": "P-6m2", "property": "optical response and colour of a metal", "method": {"name": "r²SCAN", "program": "dft", "known_error": "In our tests on 21 metals, its reflectance near 633 nm missed the measured one by 4 percentage points in the median, but by 19 to 28 in copper, TiN and AuAl₂, and in an earlier test by 38 in VN."}, "notes": ["The spectrum is that of independent particles, without local fields or spin–orbit coupling. The free electrons' damping isn't calculated, but taken as 0.1 eV. The transitions between bands are smeared by 0.1 eV, and their lifetimes, which would smooth peaks and dips, are left out.", "A reflectance is a flat surface's at normal incidence, and the colour is that of its mirror reflection in daylight. They and ε are means over polarisations. The film is free-standing and has that mean ε, and the sunlight is AM1.5G. The sphere is far smaller than the wavelength, and a value for a range is a mean over photon energy. The dip is the lowest clear local minimum from 390 to 750 nm, and its place is only rough.", "The lowest plasmon is taken as the first energy at which ε₁ rises through zero with an ε₂ under 2, or under 5 if that zero is sharp. The strongest peak of energy loss can lie far higher. Over 8 eV ε₁ often grazes zero, so the plasmon can be many eV wide, and another zero could have counted. Its energy hasn't been tested against measurement."], "values": {"unscreened_plasma_energy_of_free_electrons_eV": 3.82, "least_unscreened_plasma_energy_over_polarisations_eV": 2.38, "polarisation_of_plasmon_and_onset": "across c", "lowest_plasmon_eV": 20.72, "interband_onset_eV": null, "reflectance_percent": {"450 nm": 47, "550 nm": 50, "633 nm": 53, "650 nm": 53}, "permittivity_at_633_nm": {"ε1": 1.8, "ε2": 21}, "dip_in_reflectance": {"wavelength_nm": 400, "reflectance_percent": 45}, "interband_ε2": {"0.5 eV": 43, "0.75 eV": 45, "1 eV": 29, "1.25 eV": 39, "1.5 eV": 25, "2 eV": 20, "3 eV": 15, "5 eV": 10}, "colour_CIELAB": {"L*": 76, "a*": 1, "b*": 4, "C*": 4}, "sunlight_absorbed_by_an_opaque_piece_percent": 45, "daylight_through_a_10_nm_film_percent": 25, "width_of_hyperbolic_range_eV": 0.0, "absorption_of_a_small_sphere_in_water_um2_per_um3": {"400 to 700 nm": 13, "700 to 1350 nm": 4.9}, "mean_interband_ε2_from_800_to_2500_nm": 36}, "structure": {"cell": {"a": 3.18, "c": 13.352}, "sites": [["Ta", "2g", 0, 0, 0.3584], ["Ta", "2h", "1/3", "2/3", 0.1788], ["In", "1a", 0, 0, 0], ["Si", "1d", "1/3", "2/3", 0.5], ["C", "2i", "2/3", "1/3", 0.267]], "relaxed_in": "r²SCAN", "starting_structure": "a calculated one from the Open Quantum Materials Database"}, "ground_state": {"method": "r²SCAN", "program": "dft", "energy_above_hull_meV_per_atom": 98, "magnetic_order": "none"}, "notes_on_the_results": {"notes": ["The free electrons' plasma energy is 3.82 eV (4.4 across c and 2.4 along c). The plasmon is given for light polarised across c, where the crystal conducts best. That polarisation's ε₁ first rises through zero at 0.79 eV, but with an ε₂ of 35 that is too damped to count as a plasmon. The lowest zero that is sharp, or has little loss, is the plasmon at 20.72 eV.", "Up to 8 eV, the mean ε₂ of the transitions between bands has a local peak of 41 at 1.3 eV. For light polarised across c, the ε₂ of the transitions between bands is already over 1 at 0.3 eV, the lowest energy that is looked at, so no onset is given. A clear window, in which it stays under 1 just above the plasmon, is looked for only where the plasmon lies under 5 eV.", "At 633 nm, by axis, ε is −0.75 + 24i across c and 6.9 + 15i along c. Depending on the polarisation, it reflects 57% across c and 44% along c, a contrast of 13 points.", "The absorption of a small sphere of it in water has no strong, clear peak between 0.5 and 5 eV, but rises to 47 μm² per μm³ by 5 eV. The sphere's plasmon needs ε₁ near −3.5 and a small ε₂.", "From 6.08 eV to 7.08 eV, ε₁ is negative for one polarisation and positive for another, and that is the widest of several such stretches. But to count as hyperbolic it has to be larger in size than ε₂ in both, and no such range is 0.05 eV wide. Within that stretch it comes nearest at 6.36 eV, where ε is −2.2 + 8.2i across c and 3.2 + 10i along c."]}, "run_times": {"this_property": ["r²SCAN single point with independent-particle optics (8 atoms, 784 k-points, 97 bands, k·p interpolation between the k-points): 85 s on 4 vCPUs (Intel Xeon)."]}}